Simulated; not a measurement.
{"formula": "NbNi6Al", "space_group": "P-6m2", "property": "plasma frequency and Fermi velocity", "method": {"name": "r²SCAN", "program": "The DFT code and BoltzTraP2 26.3.1", "known_error": "In our tests on 28 metals, its plasma frequencies missed the measured ones by 13% in the median and were mostly too high, most of all in the magnets Fe and FeSn, at 1.7 and 2.6 times the measured."}, "notes": ["BoltzTraP2 interpolated the bands from 189 irreducible k-points. The sums over the Fermi surface are at 300 K, without spin–orbit coupling. The plasma frequency is Drude's, unscreened. All electrons are taken to have one mean free path λ, which isn't calculated. Correlations that make electrons heavier are left out."], "structure": {"cell": {"a": 5.07, "c": 4.133}, "sites": [["Nb", "1a", 0, 0, 0], ["Ni", "3j", 0.5036, 0.4964, 0], ["Ni", "3k", 0.8273, 0.1727, 0.5], ["Al", "1d", "1/3", "2/3", 0.5]], "relaxed_in": "r²SCAN", "starting_structure": "a calculated one from the Alexandria database"}, "values": {"plasma_frequency_eV": 1.8, "rms_fermi_velocity_1e5_m_per_s": 2.19, "resistivity_times_mean_free_path_1e-16_ohm_m2": 41.7, "lowest_plasma_frequency_eV": 1.73, "highest_plasma_frequency_eV": 1.92, "resistivity_times_mean_free_path_along_best_axis_1e-16_ohm_m2": 28.3, "resistivity_times_mean_free_path_along_worst_axis_1e-16_ohm_m2": 54.5}, "ground_state": {"method": "r²SCAN", "program": "dft", "energy_above_hull_meV_per_atom": 52, "magnetic_order": "none"}, "notes_on_the_results": {"notes": ["The plasma frequency is 1.73 eV in the ab plane and 1.92 along c, with a root mean square of 1.80. On their own k-mesh, these sums have 0.30 states per eV and atom at the Fermi level.", "The resistivity times λ is 54.5 × 10⁻¹⁶ Ω m² in the ab plane and 28.3 along c, with a harmonic mean of 41.7.", "The remaining notes are on the crystal's structure and ground state.", "The crystal lies 52 meV per atom above another structure of this formula, one from Alexandria in space group P4/mmm."]}, "run_times": {"this_property": ["r²SCAN single point with band energies, 2 runs (8 atoms, 640 k-points): 18 s (bands at 72 k-points) and 65 s (bands at 189 k-points) on 4 vCPUs.", "r²SCAN single point with band energies (8 atoms, 640 k-points, bands at 320 k-points): 13 s on 16 vCPUs (AMD EPYC).", "BoltzTraP2, band interpolation and Boltzmann transport, 2 runs (8 atoms, 8 bands): 4 s (72 irreducible k-points) and 5 s (189 irreducible k-points) on 4 vCPUs (AMD EPYC).", "Together these used 9.6 vCPU-minutes."]}}